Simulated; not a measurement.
{"formula": "Gd6CoTe2", "space_group": "P-62m", "property": "magnetic ground state among collinear orders", "method": {"name": "r²SCAN+rVV10", "program": "dft", "known_error": "On metals of V to Ni other than oxides and halides in our tests, it told rightly whether a magnet has a net moment or is an antiferromagnet in 82 of 96, made strong magnets' net moments 14% too large on average, and gave moments to 13 of 22 that have no magnetic order. Its competing phases and elements may have used one too. Put on one zero, their energies agreed within 0.13 meV per atom in nine of ten, but about one magnetic run in fifty ended in another state."}, "notes": ["The moments are spins alone, and a site's is that within a sphere whose radius is about 0.4 of its atom's shortest bond.", "A label such as Gd1 counts that element's sites, in the structure's order.", "The values with spin–orbit coupling rest on a further run, with no atom moved and the spins started along c. All the others leave it out.", "Moments that are too large can reverse the polarisation's sign, as they do in iron.", "In our tests, without rVV10, r²SCAN made most magnetic metals' net moments too large, a few by over half. A weak moment can be several times too large, and even a large one may not be real."], "caution": "Some of these results are doubtful; see the notes after them.", "structure": {"cell": {"a": 8.419, "c": 3.951}, "sites": [["Gd", "3f", 0.4073, 0, 0], ["Gd", "3g", 0.7616, 0, 0.5], ["Co", "1a", 0, 0, 0], ["Te", "2d", "1/3", "2/3", 0.5]], "relaxed_in": "r²SCAN+rVV10", "starting_structure": "a calculated one from the Open Quantum Materials Database"}, "values": {"magnetic_order": "ferrimagnetic", "kind_of_order_is_decided_in_this_method": true, "net_moment_μB_per_formula_unit": 46.59, "magnetisation_T": 2.24, "site_moments_μB": {"Gd1": 7.43, "Gd2": 7.31, "Co": -1.27, "Te": -0.05}, "spin_polarisation_at_fermi_level_percent": -8, "with_spin_orbit": {"sizes_of_spin_moments_μB": {"Gd": {"from": 7.26, "to": 7.37}, "Co": 1.31}, "net_spin_moment_μB_per_formula_unit": 46.06}, "without_it_on_the_same_k_points": {"sizes_of_spin_moments_μB": {"Gd": {"from": 7.29, "to": 7.4}, "Co": 1.31}, "net_spin_moment_μB_per_formula_unit": 46.25}, "list_of_orders": [{"order": "the ground state's order (spins opposed in none of the Co–Co pairs at 3.95 Å, none of the Gd2–Gd2 pairs at 3.48 Å, none of the Gd1–Gd2 pairs at 3.58 Å and all of the Co–Gd2 pairs at 2.82 Å)", "energy_meV_per_magnetic_atom": 0}, {"order": "spins opposed in none of the Co–Co pairs at 3.95 Å, none of the Gd2–Gd2 pairs at 3.48 Å, 2/9 of the Gd1–Gd2 pairs at 3.58 Å and all of the Co–Gd2 pairs at 2.82 Å", "energy_meV_per_magnetic_atom": 17.3}, {"order": "spins opposed in none of the Co–Co pairs at 3.95 Å, none of the Gd2–Gd2 pairs at 3.48 Å, 1/3 of the Gd1–Gd2 pairs at 3.58 Å and all of the Co–Gd2 pairs at 2.82 Å", "energy_meV_per_magnetic_atom": 20}, {"order": "spins opposed in all of the Co–Co pairs at 3.95 Å, none of the Gd2–Gd2 pairs at 3.48 Å, half of the Gd1–Gd2 pairs at 3.58 Å and half of the Co–Gd2 pairs at 2.82 Å", "energy_meV_per_magnetic_atom": 72}]}, "ground_state": {"method": "r²SCAN+rVV10", "program": "dft", "energy_above_hull_meV_per_atom": 19}, "notes_on_the_results": {"notes": ["By their coarse meshes of k-points, the list's energies can be several meV off.", "The polarisation is averaged over about 0.1 eV, and is negative since it favours the minority spin.", "Spins are opposed in all of the Co–Gd2 pairs at 2.82 Å and in all of the Co–Gd1 pairs at 3.43 Å.", "This is the lowest state found from 25 collinear starts. The list's distances and energies, per Gd or Co atom, are from rougher runs with fewer k-points, on the structure relaxed from parallel spins. Some spins of a parallel start turned over by themselves, so there is no relaxed parallel state to compare with. The list leaves out further states, from +21 up."]}}